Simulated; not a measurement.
{"material": "PdGa on diamond(110)", "family": "contacts to diamond", "design": {"semiconductor": "diamond", "face": "(110)", "contact": "PdGa", "termination": null}, "name": "PdGa on diamond(110)", "semiconductor": "diamond", "semiconductor_face": "(110)", "contact": "PdGa", "contact_structure": "relaxed from COD 8103055", "contact_space_group": "P2_13", "spin": "none, so any magnetic order is left out", "terminating_element": null, "segregated_element": null, "method": "Periodic cells of alternating semiconductor and contact, each with two interfaces and its own orientation of the contact, which takes the strain. The learned potential PET-MAD chose each cell's endings and arrangement. Our DFT code then relaxed all but the semiconductor's middle in r²SCAN (PAW, 480 eV). A barrier joins r²SCAN's Fermi level to the bulk's HSE06 band edges through the electrostatic potential in that middle, with spin–orbit coupling in the valence edge. It and the interface energy are means of the cell's two interfaces. The interface energy is against the bulk semiconductor and the strained contact, whose strain energy is the learned potential's, at the chemical potentials given, which are in the middle of any range that is left free, and against the pure element for any added atoms. That with no reservoir has each cell at the potentials that favour it least, of those that the two crystals allow. A relaxation has settled once its forces are under 0.12 eV/Å and the next step promises under 0.03 eV, or once they are under 0.35 eV/Å and two steps have gained under 0.03 eV.", "check_against_measurements": {"summary": "This method failed its comparison with measurements on such contacts. Against published hole barriers of 38 contacts on bare or terminated diamond, it was 0.62 eV off (root mean square), and 0.31 eV too high on average. The difference between two contacts or terminations was 0.66 eV off, which ties with the 0.67 eV of predicting none. Compounds and interface energies are unchecked. That comparison came before terminated faces were made to keep their order, and a rerun of most of those cases was no better. The calculated gap is 5.30 eV, against a measured 5.47 (as quoted by Baumann and Nemanich, Journal of Applied Physics 83, 2072, 1998). So these values are this method's, and aren't known to be a real contact's.", "properties": {}}, "notes": ["with one cell, the barrier is that of the arrangement found, and another search could give a different one", "every interface is clean and at 0 K; the search lets the outer 3 to 4 Å of each crystal mix, which for a reactive metal can take up most or all of the contact, as that may be only 11 Å thick", "the search is short and can miss the lowest arrangement, and the barriers have no image lowering or band bending", "the k-mesh is shifted to leave out the zone's centre, so states at a band's very edge aren't sampled; a negative barrier means that the Fermi level lies in the band, and its size is rough", "VASP supplied the band edges' small steps from the k-mesh to the true extrema, and the spin–orbit shift"], "electron_barrier_eV": 4.15, "hole_barrier_eV": 1.15, "hse06_band_gap_eV": 5.3, "interface_energy_J_per_m2": 4.55, "interface_energy_with_no_reservoir_J_per_m2": 4.55, "values_are": "means over the cells", "cells_without_a_result": 0, "barrier_standard_error_eV": 0.14, "barrier_standard_error_is": "from the 0.14 eV by which such a contact's cells usually scatter", "chemical_potentials_against_the_elements_eV": {"C": 0.0, "Pd": -0.66, "Ga": -0.66}, "cells": [{"contact_face": "(110)", "contact_strains_percent": [2.7, 2.7], "area_angstrom2": 35.9, "formula": "C96Ga16Pd16", "electron_barrier_eV": 4.15, "hole_barrier_eV": 1.15, "interface_energy_J_per_m2": 4.55, "k_mesh": [6, 4, 1], "largest_force_eV_per_angstrom": 0.255, "relaxation_settled": true, "thickest_mixed_layer_angstrom": 0.0, "contact_atoms": 32, "contact_atoms_over_3.6_angstrom_from_the_semiconductors": 22, "structure_from_the_learned_potential": {"lattice_angstrom": [[5.035, 0.0, 0.0], [0.0, 7.121, 0.0], [-2.525, 3.145, 29.155]], "species": ["Pd", "Pd", "Ga", "Pd", "Ga", "Ga", "Pd", "Pd", "Ga", "C", "C", "C", "C", "C", "C", "C", "C", "C", "C", "C", "C", "C", "C", "C", "C", "C", "C", "C", "C", "C", "C", "C", "C", "C", "C", "C", "C", "C", "C", "C", "C", "C", "C", "C", "C", "C", "C", "C", "C", "C", "C", "C", "C", "C", "C", "C", "C", "C", "C", "C", "C", "C", "C", "C", "C", "C", "C", "C", "C", "C", "C", "C", "C", "C", "C", "C", "C", "C", "C", "C", "C", "C", "C", "C", "C", "C", "C", "C", "C", "C", "C", "C", "C", "C", "C", "C", "C", "C", "C", "C", "C", "C", "C", "C", "C", "Ga", "Pd", "Pd", "Ga", "Ga", "Pd", "Ga", "Pd", "Pd", "Ga", "Pd", "Ga", "Ga", "Pd", "Ga", "Pd", "Pd", "Ga", "Pd", "Ga", "Ga", "Pd", "Ga"], "cartesian_positions_angstrom": [[2.4, 0.613, -11.307], [4.859, 6.016, -10.927], [2.339, 5.351, -10.608], [3.76, 3.061, -10.478], [1.225, 2.286, -9.844], [3.792, 0.841, -8.844], [2.128, 4.165, -8.47], [1.242, 0.162, -8.466], [4.678, 4.034, -8.404], [3.752, 1.825, -6.952], [3.802, 5.402, -6.952], [2.476, 2.629, -6.91], [1.227, 1.797, -6.905], [5.008, 2.638, -6.903], [0.05, 6.194, -6.881], [2.508, 6.196, -6.862], [1.288, 5.353, -6.842], [3.767, 0.888, -5.7], [2.518, 3.557, -5.668], [0.003, 0.013, -5.677], [2.516, 0.021, -5.668], [1.251, 0.887, -5.66], [3.786, 4.447, -5.678], [0.001, 3.551, -5.66], [1.264, 4.415, -5.648], [3.78, 1.782, -4.419], [3.773, 5.35, -4.418], [0.0, 6.234, -4.413], [2.52, 2.669, -4.403], [2.518, 6.235, -4.406], [1.257, 1.785, -4.405], [5.036, 2.674, -4.4], [1.263, 5.339, -4.407], [0.0, 0.0, -3.147], [3.777, 4.451, -3.147], [0.0, 3.561, -3.147], [3.777, 0.89, -3.147], [2.518, 0.0, -3.147], [1.259, 4.451, -3.147], [2.518, 3.561, -3.147], [1.259, 0.89, -3.147], [1.259, 1.78, -1.888], [0.0, 6.231, -1.888], [1.259, 5.341, -1.888], [0.0, 2.67, -1.888], [3.777, 1.78, -1.888], [2.518, 6.231, -1.888], [3.777, 5.341, -1.888], [2.518, 2.67, -1.888], [2.518, 3.561, -0.629], [1.259, 0.89, -0.629], [2.518, 0.0, -0.629], [1.259, 4.451, -0.629], [0.0, 3.561, -0.629], [3.777, 0.89, -0.629], [0.0, 0.0, -0.629], [3.777, 4.451, -0.629], [3.777, 5.341, 0.629], [2.518, 2.67, 0.629], [3.777, 1.78, 0.629], [2.518, 6.231, 0.629], [1.259, 5.341, 0.629], [0.0, 2.67, 0.629], [1.259, 1.78, 0.629], [0.0, 6.231, 0.629], [0.0, 0.0, 1.888], [3.777, 4.451, 1.888], [0.0, 3.561, 1.888], [3.777, 0.89, 1.888], [2.518, 0.0, 1.888], [1.259, 4.451, 1.888], [2.518, 3.561, 1.888], [1.259, 0.89, 1.888], [1.259, 1.78, 3.147], [0.0, 6.231, 3.147], [1.259, 5.341, 3.147], [0.0, 2.67, 3.147], [3.777, 1.78, 3.147], [2.518, 6.231, 3.147], [3.777, 5.341, 3.147], [2.518, 2.67, 3.147], [-0.003, 0.003, 4.406], [2.521, 0.002, 4.407], [1.258, 4.452, 4.398], [0.0, 3.56, 4.408], [3.776, 0.891, 4.415], [3.776, 4.448, 4.419], [1.26, 0.89, 4.407], [2.515, 3.556, 4.413], [1.26, 5.364, 5.644], [5.032, 6.231, 5.664], [2.51, 6.227, 5.669], [1.253, 1.781, 5.67], [3.778, 5.341, 5.685], [5.041, 2.656, 5.674], [2.515, 2.651, 5.682], [3.767, 1.785, 5.693], [1.288, 4.431, 6.847], [2.509, 3.594, 6.879], [0.05, 3.594, 6.883], [5.003, 0.029, 6.908], [1.221, 0.87, 6.915], [2.466, 0.036, 6.91], [3.744, 0.844, 6.946], [3.805, 4.385, 6.953], [4.679, 5.751, 8.404], [2.127, 5.62, 8.477], [1.24, 2.5, 8.477], [3.796, 1.805, 8.852], [1.228, 0.372, 9.854], [3.762, 6.712, 10.481], [2.334, 4.418, 10.606], [4.856, 3.752, 10.934], [2.399, 2.039, 11.32], [4.833, 1.415, 12.031], [1.271, 6.339, 12.134], [3.928, 5.498, 12.728], [1.303, 3.779, 13.081], [3.793, 3.047, 13.744], [2.306, 0.885, 13.75], [4.833, 0.255, 14.429], [2.32, 5.539, 14.73], [4.826, 4.912, 15.417], [1.271, 2.75, 15.422], [3.816, 2.014, 16.08], [1.408, 0.293, 16.429], [3.785, 6.577, 17.028], [2.31, 4.379, 17.135]]}, "structure_relaxed_in_r2scan": {"lattice_angstrom": [[5.035, 0.0, 0.0], [0.0, 7.121, 0.0], [-2.525, 3.193, 29.137]], "species": ["Pd", "Pd", "Ga", "Pd", "Ga", "Ga", "Pd", "Pd", "Ga", "C", "C", "C", "C", "C", "C", "C", "C", "C", "C", "C", "C", "C", "C", "C", "C", "C", "C", "C", "C", "C", "C", "C", "C", "C", "C", "C", "C", "C", "C", "C", "C", "C", "C", "C", "C", "C", "C", "C", "C", "C", "C", "C", "C", "C", "C", "C", "C", "C", "C", "C", "C", "C", "C", "C", "C", "C", "C", "C", "C", "C", "C", "C", "C", "C", "C", "C", "C", "C", "C", "C", "C", "C", "C", "C", "C", "C", "C", "C", "C", "C", "C", "C", "C", "C", "C", "C", "C", "C", "C", "C", "C", "C", "C", "C", "C", "Ga", "Pd", "Pd", "Ga", "Ga", "Pd", "Ga", "Pd", "Pd", "Ga", "Pd", "Ga", "Ga", "Pd", "Ga", "Pd", "Pd", "Ga", "Pd", "Ga", "Ga", "Pd", "Ga"], "cartesian_positions_angstrom": [[2.418, 0.62, -11.253], [4.906, 6.012, -10.957], [2.364, 5.371, -10.621], [3.757, 3.096, -10.489], [1.232, 2.321, -9.834], [3.776, 0.813, -8.814], [2.189, 4.215, -8.461], [1.215, 0.136, -8.504], [4.732, 4.024, -8.414], [3.748, 1.838, -6.936], [3.808, 5.4, -6.928], [2.48, 2.627, -6.915], [1.228, 1.792, -6.925], [5.004, 2.634, -6.906], [0.048, 6.193, -6.869], [2.518, 6.197, -6.869], [1.29, 5.361, -6.844], [3.769, 0.887, -5.692], [2.506, 3.56, -5.674], [0.006, 0.021, -5.68], [2.517, 0.025, -5.681], [1.256, 0.891, -5.673], [3.778, 4.439, -5.681], [-0.001, 3.553, -5.664], [1.257, 4.416, -5.646], [3.776, 1.778, -4.414], [3.774, 5.34, -4.414], [-0.001, 6.23, -4.408], [2.522, 2.664, -4.406], [2.514, 6.23, -4.409], [1.259, 1.781, -4.405], [5.032, 2.664, -4.403], [1.256, 5.336, -4.403], [0.0, 0.0, -3.147], [3.777, 4.451, -3.147], [0.0, 3.561, -3.147], [3.777, 0.89, -3.147], [2.518, 0.0, -3.147], [1.259, 4.451, -3.147], [2.518, 3.561, -3.147], [1.259, 0.89, -3.147], [1.259, 1.78, -1.888], [0.0, 6.231, -1.888], [1.259, 5.341, -1.888], [0.0, 2.67, -1.888], [3.777, 1.78, -1.888], [2.518, 6.231, -1.888], [3.777, 5.341, -1.888], [2.518, 2.67, -1.888], [2.518, 3.561, -0.629], [1.259, 0.89, -0.629], [2.518, 0.0, -0.629], [1.259, 4.451, -0.629], [0.0, 3.561, -0.629], [3.777, 0.89, -0.629], [0.0, 0.0, -0.629], [3.777, 4.451, -0.629], [3.777, 5.341, 0.629], [2.518, 2.67, 0.629], [3.777, 1.78, 0.629], [2.518, 6.231, 0.629], [1.259, 5.341, 0.629], [0.0, 2.67, 0.629], [1.259, 1.78, 0.629], [0.0, 6.231, 0.629], [0.0, 0.0, 1.888], [3.777, 4.451, 1.888], [0.0, 3.561, 1.888], [3.777, 0.89, 1.888], [2.518, 0.0, 1.888], [1.259, 4.451, 1.888], [2.518, 3.561, 1.888], [1.259, 0.89, 1.888], [1.259, 1.78, 3.147], [0.0, 6.231, 3.147], [1.259, 5.341, 3.147], [0.0, 2.67, 3.147], [3.777, 1.78, 3.147], [2.518, 6.231, 3.147], [3.777, 5.341, 3.147], [2.518, 2.67, 3.147], [-0.001, -0.002, 4.402], [2.52, 0.001, 4.407], [1.257, 4.448, 4.4], [-0.002, 3.557, 4.408], [3.778, 0.883, 4.416], [3.775, 4.445, 4.412], [1.257, 0.885, 4.402], [2.517, 3.557, 4.409], [1.262, 5.367, 5.647], [5.036, 6.235, 5.664], [2.512, 6.228, 5.676], [1.255, 1.777, 5.671], [3.781, 5.344, 5.679], [5.038, 2.648, 5.682], [2.518, 2.642, 5.677], [3.767, 1.779, 5.693], [1.291, 4.429, 6.849], [2.519, 3.593, 6.864], [0.051, 3.596, 6.872], [5.004, 0.037, 6.904], [1.23, 0.876, 6.926], [2.482, 0.042, 6.916], [3.748, 0.833, 6.939], [3.811, 4.388, 6.93], [4.734, 5.768, 8.414], [2.191, 5.575, 8.463], [1.22, 2.53, 8.508], [3.781, 1.85, 8.822], [1.23, 0.34, 9.84], [3.758, 6.677, 10.496], [2.357, 4.4, 10.616], [4.902, 3.756, 10.967], [2.417, 2.033, 11.261], [4.843, 1.412, 12.017], [1.263, 6.355, 12.135], [3.927, 5.51, 12.726], [1.304, 3.804, 13.108], [3.756, 3.038, 13.709], [2.303, 0.915, 13.743], [4.868, 0.259, 14.432], [2.35, 5.578, 14.709], [4.82, 4.921, 15.401], [1.238, 2.799, 15.438], [3.818, 2.033, 16.035], [1.409, 0.326, 16.414], [3.778, 6.604, 17.005], [2.32, 4.428, 17.131]]}}], "run_times": ["structure search with the learned potential PET-MAD (128 atoms): 1,061 s on 16 vCPUs (AMD EPYC).", "r²SCAN relaxation in our DFT code (128 atoms): 423 s on 16 vCPUs (Intel Xeon).", "r²SCAN single point in our DFT code (128 atoms): 216 s on 16 vCPUs (Intel Xeon)."]}